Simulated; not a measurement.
{"formula": "MgS", "space_group": "R3m", "property": "point defect", "of": {"defect": "interstitial S"}, "method": {"name": "HSE06 supercell at one k-point, with the atoms held where r²SCAN left them after a search in PBEsol, and corrected for its size", "program": "VASP 6.6.1, with our DFT code for the band gap and the permittivities, and pydefect 0.10.1 for the correction"}, "notes": ["Charges from +4 to −2 were calculated, in a supercell of 48 atoms whose images lie 10.6 Å apart. There, at one mean-value k-point, away from Γ, VASP relaxed 29 defect structures with PBEsol, and then, with r²SCAN, the best at each charge that the defect held. A relaxation stops, often at its first step in the second functional, once it is predicted to gain under 4 meV more in the first or 8 meV in the second, and that gain is counted. One that runs out of steps may have up to 50 meV left. The size correction (after Kumagai and Oba) uses a static permittivity of 6.2 to 6.5 by axis.", "VASP then ran HSE06 on six of the defect's structures and on the perfect cell, with the atoms held. Those are the states that were stable in r²SCAN or might become so, and the hybrid hasn't tested any other charge. The valence-band top is the perfect cell's highest level, moved by r²SCAN's step from its k-point to the true top, and the gap of 4.5 eV is HSE06's by our DFT code.", "Each charge's spin was chosen at a k-point that splits degenerate levels, and in PBEsol unless another came close there, so a higher one may be the true one. Only its likeliest places were calculated, so a lower one may have been missed. Only the nearest neighbours are listed, so longer bonds may be left out.", "The remaining notes are on the crystal's structure and ground state.", "The gap in r²SCAN is typically 20 to 30% too narrow, by our tests."], "caution": "Some of these results are doubtful; see the notes after them.", "structure": {"cell": {"a": 4.019, "c": 29.198}, "sites": [["Mg", "3a", 0, 0, 0], ["Mg", "3a", 0, 0, 0.2217], ["Mg", "3a", 0, 0, 0.4442], ["S", "3a", 0, 0, 0.084], ["S", "3a", 0, 0, 0.306], ["S", "3a", 0, 0, 0.5282]], "relaxed_in": "r²SCAN", "starting_structure": "a calculated one from the Alexandria database"}, "values": {"host_band_gap_eV": 4.53, "stable_charges": [2, 1, 0, -2], "transition_levels": [{"charges": "+2/+1", "above_valence_band_eV": 0.7, "below_conduction_band_eV": 3.83}, {"charges": "+1/0", "above_valence_band_eV": 0.79, "below_conduction_band_eV": 3.74}, {"charges": "0/-2", "above_valence_band_eV": 3.26, "below_conduction_band_eV": 1.27}]}, "ground_state": {"method": "r²SCAN", "program": "our DFT code", "energy_above_hull_meV_per_atom": 26, "magnetic_order": "none"}, "notes_on_the_results": {"notes": ["As the Fermi level rises through the gap, the defect's charge goes from +2 to +1, then 0, then −2. (+2/+1) lies 0.70 eV above the valence-band top and 3.83 eV below the conduction-band bottom. (+1/0) lies 0.79 eV above the valence-band top and 3.74 eV below the conduction-band bottom. (0/−2) lies 3.26 eV above the valence-band top and 1.27 eV below the conduction-band bottom. It takes more than one electron at once (negative U), and there the charge −1 lies 0.54 eV higher.", "Counting from the valence-band top, the study from r²SCAN's energies, in the same gap, has (+2/+1) at 0.47 eV; (+1/0) at 0.87 eV; (0/−2) at 3.24 eV.", "At a charge of −2, it has 6 Mg at 2.52 to 2.57 Å and 3 S at 3.00 to 3.02 Å. At a charge of 0, it has 1 S at 2.11 Å and 3 Mg at 2.39 to 2.58 Å, and one S atom has moved 1.2 Å away from it. At a charge of +1, with one unpaired electron and 77% of the atoms' spin on two S, it has 1 S at 2.03 Å, and one S atom has moved 1.1 Å away from it. At a charge of +2, it has 2 S at 2.08 to 2.11 Å and 1 Mg at 2.51 Å, and one Mg atom has moved 1.0 Å away from it.", "At a charge of +4 at least one starting structure didn't settle, or rearranged the whole cell, and is left out.", "The charge +1 is stable by only 0.05 eV, which is within this method's error, so it may not be stable at all. In the study in r²SCAN, the last hole at a charge of +2 is bound hardly more deeply, if at all, than one that traps itself in the perfect crystal, which gains 0.32 eV with its self-interaction avoided. So it may belong or pass to the host, and that charge may not be stable. HSE06 often makes so wide a gap too narrow, by a few tenths of an eV or, in the widest, by over 2 eV, so levels may lie further from one edge or both than is given, and one just inside the true gap may be missed.", "The remaining notes are on the crystal's structure and ground state.", "The crystal lies 26 meV per atom above another structure of this formula, a measured one (COD 9008672) in space group Fm-3m."], "on_the_method": {"known_error": "This sort of defect wasn't checked systematically, but donors' levels deeper than 0.1 eV were 0.3 eV from measured ones on average, and anion vacancies' 0.5 eV."}}, "run_times": {"this_property": ["Our DFT code, r²SCAN single point (6 atoms, 100 k-points): 4 s on 4 vCPUs (AMD EPYC).", "Our DFT code, HSE06 single point with band energies (6 atoms, 49 k-points, bands at 1 k-point): 17 s on 16 vCPUs (AMD EPYC).", "Our DFT code, r²SCAN single point with band energies (6 atoms, 147 k-points, bands at 4 k-points): 5 s on 4 vCPUs (AMD EPYC).", "Our DFT code, r²SCAN DFPT Γ-point phonons, permittivity and Born charges with their ground state (6 atoms, 100 k-points, further k-points of its own for the field's response): 11 s on 16 vCPUs (AMD EPYC).", "pydefect, finite-size charge corrections, 34 runs: 2 to 3 s each on 4 vCPUs, summing to 76 s.", "Its runs, timed or not, include those on the perfect crystal, and the semilocal search for the defect's structures."]}}